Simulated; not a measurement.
{"series": "A metal's adatom takes a ligand from the terrace and desorbs (the metal and its face: Re on Re(0001); the element that it takes: F; the atoms of that element that it already has: 5; its other ligands, which are O atoms: 0)", "what_changes": "the atoms of that element on the cell's terrace", "about": "These values are gathered from the members' own records, and the series may have further members that aren't given here. A pair of members is compared in the methods that have both. The methods disagree on it if two put it in opposite orders, each by more than any stated margin, and it's otherwise too close to tell if one is within that margin. Signs are counted likewise. A percentage is null where the mean size is within the margin. Agreement between methods doesn't show that they're right.", "quantities": [{"quantity": "the barrier to the ligand's uptake, from the lowest earlier minimum, in eV", "methods_and_checks": ["Plane-wave PAW DFT on slabs in the DFT code, with no zero-point terms. A learned potential proposed the structures, r²SCAN+rVV10 converged them, and any other method is a single point on those. This sort of step hasn't been checked against measurements. In a related check of 14 measured bonds of H, O, Cl and I atoms to metals, r²SCAN+rVV10 overbound by a mean 12% (28% in the four with a halogen), where RPBE erred by 5%. RPBE has no dispersion term, so can put a state that dispersion binds, as it does a large adsorbed molecule, far too high. The methods' agreement is therefore also counted without it. Each member's path starts from just one arrangement. So a difference of several tenths of an eV, or as much as a barrier itself, may only reflect the side from which the ligand comes, or a missed path."], "members": [{"member": "1", "note": "Its own record lists a doubt. It counts from a form of the surface 0.27 eV below the prepared one. The barrier counts from before a move of 4.2 Å to the path's start, whose own saddle wasn't located. ", "r²SCAN+rVV10": 1.42, "rev-vdW-DF2": 1.16, "RPBE": 1.24}, {"member": "4", "note": "Its own record lists a doubt. It counts from a form of the surface 0.26 eV below the prepared one.", "r²SCAN+rVV10": 1.4, "rev-vdW-DF2": 1.11, "RPBE": 1.18}, {"member": "9", "note": "Its own record lists a doubt. In its adsorbed product the adatom has lifted clear of the terrace, so that product isn't like one in which it stays. Its path ends 0.44 eV above the lowest adsorbed product found.", "r²SCAN+rVV10": 1.18, "rev-vdW-DF2": 1.27, "RPBE": 1.57}], "agreement": {"margin": 0.03, "all methods but RPBE": {"on_each_member's_sign": {"agree": 3, "disagree": 0}, "on_each_pair's_order": {"agree": 0, "disagree": 2, "too_close_to_tell": 1}}, "all methods": {"on_each_member's_sign": {"agree": 3, "disagree": 0}, "on_each_pair's_order": {"agree": 0, "disagree": 2, "too_close_to_tell": 1}}, "rev-vdW-DF2 against r²SCAN+rVV10": {"on_each_member's_sign": {"agree": 3, "disagree": 0}, "on_each_pair's_order": {"agree": 0, "disagree": 2, "too_close_to_tell": 1}, "mean_difference": -0.153, "mean_absolute_difference_as_percent_of_the_mean_size": 16.0, "mean_absolute_difference_in_changes_between_members_as_percent_of_their_mean_size": 158.3}, "RPBE against r²SCAN+rVV10": {"on_each_member's_sign": {"agree": 3, "disagree": 0}, "on_each_pair's_order": {"agree": 0, "disagree": 2, "too_close_to_tell": 1}, "mean_difference": -0.00333, "mean_absolute_difference_as_percent_of_the_mean_size": 19.8, "mean_absolute_difference_in_changes_between_members_as_percent_of_their_mean_size": 254.2}}}, {"quantity": "the reaction energy of the ligand's uptake, to the lowest adsorbed product found, in eV", "methods_and_checks": ["Plane-wave PAW DFT on slabs in the DFT code, with no zero-point terms. A learned potential proposed the structures, r²SCAN+rVV10 converged them, and any other method is a single point on those. This sort of step hasn't been checked against measurements. In a related check of 14 measured bonds of H, O, Cl and I atoms to metals, r²SCAN+rVV10 overbound by a mean 12% (28% in the four with a halogen), where RPBE erred by 5%. RPBE has no dispersion term, so can put a state that dispersion binds, as it does a large adsorbed molecule, far too high. The methods' agreement is therefore also counted without it."], "members": [{"member": "1", "note": "Its own record lists a doubt. It counts from a form of the surface 0.27 eV below the prepared one.", "r²SCAN+rVV10": 1.37, "rev-vdW-DF2": 1.13, "RPBE": 1.26}, {"member": "4", "note": "Its own record lists a doubt. It counts from a form of the surface 0.26 eV below the prepared one.", "r²SCAN+rVV10": 1.25, "rev-vdW-DF2": 0.96, "RPBE": 1.09}, {"member": "9", "note": "Its own record lists a doubt. In its adsorbed product the adatom has lifted clear of the terrace, so that product isn't like one in which it stays.", "r²SCAN+rVV10": 0.66, "rev-vdW-DF2": 0.78, "RPBE": 0.25}], "agreement": {"margin": 0.03, "all methods but RPBE": {"on_each_member's_sign": {"agree": 3, "disagree": 0}, "on_each_pair's_order": {"agree": 3, "disagree": 0}}, "all methods": {"on_each_member's_sign": {"agree": 3, "disagree": 0}, "on_each_pair's_order": {"agree": 3, "disagree": 0}}, "rev-vdW-DF2 against r²SCAN+rVV10": {"on_each_member's_sign": {"agree": 3, "disagree": 0}, "on_each_pair's_order": {"agree": 3, "disagree": 0}, "mean_difference": -0.137, "mean_absolute_difference_as_percent_of_the_mean_size": 19.8, "mean_absolute_difference_in_changes_between_members_as_percent_of_their_mean_size": 57.7}, "RPBE against r²SCAN+rVV10": {"on_each_member's_sign": {"agree": 3, "disagree": 0}, "on_each_pair's_order": {"agree": 3, "disagree": 0}, "mean_difference": -0.227, "mean_absolute_difference_as_percent_of_the_mean_size": 20.7, "mean_absolute_difference_in_changes_between_members_as_percent_of_their_mean_size": 42.3}}}, {"quantity": "the desorption energy of the lowest adsorbed product found, in eV", "methods_and_checks": ["Plane-wave PAW DFT on slabs in the DFT code, with no zero-point terms. A learned potential proposed the structures, r²SCAN+rVV10 converged them, and any other method is a single point on those. This sort of step hasn't been checked against measurements. In a related check of 14 measured bonds of H, O, Cl and I atoms to metals, r²SCAN+rVV10 overbound by a mean 12% (28% in the four with a halogen), where RPBE erred by 5%. RPBE has no dispersion term, so can put a state that dispersion binds, as it does a large adsorbed molecule, far too high. The methods' agreement is therefore also counted without it."], "members": [{"member": "1", "note": "Its own record lists a doubt.", "r²SCAN+rVV10": 2.72, "rev-vdW-DF2": 2.07, "RPBE": 0.34}, {"member": "4", "note": "Its own record lists a doubt.", "r²SCAN+rVV10": 2.72, "rev-vdW-DF2": 2.1, "RPBE": 0.33}, {"member": "9", "note": "Its own record lists a doubt. In its adsorbed product the adatom has lifted clear of the terrace, so that product isn't like one in which it stays.", "r²SCAN+rVV10": 2.16, "rev-vdW-DF2": 1.61, "RPBE": 0.53}], "agreement": {"margin": 0.03, "all methods but RPBE": {"on_each_member's_sign": {"agree": 3, "disagree": 0}, "on_each_pair's_order": {"agree": 2, "disagree": 0, "too_close_to_tell": 1}}, "all methods": {"on_each_member's_sign": {"agree": 3, "disagree": 0}, "on_each_pair's_order": {"agree": 0, "disagree": 2, "too_close_to_tell": 1}}, "rev-vdW-DF2 against r²SCAN+rVV10": {"on_each_member's_sign": {"agree": 3, "disagree": 0}, "on_each_pair's_order": {"agree": 2, "disagree": 0, "too_close_to_tell": 1}, "mean_difference": -0.607, "mean_absolute_difference_as_percent_of_the_mean_size": 23.9, "mean_absolute_difference_in_changes_between_members_as_percent_of_their_mean_size": 17.9}, "RPBE against r²SCAN+rVV10": {"on_each_member's_sign": {"agree": 3, "disagree": 0}, "on_each_pair's_order": {"agree": 0, "disagree": 2, "too_close_to_tell": 1}, "mean_difference": -2.13, "mean_absolute_difference_as_percent_of_the_mean_size": 84.2, "mean_absolute_difference_in_changes_between_members_as_percent_of_their_mean_size": 135.7}}}, {"quantity": "the reaction energy, to the product in the gas, in eV", "methods_and_checks": ["Plane-wave PAW DFT on slabs in the DFT code, with no zero-point terms. A learned potential proposed the structures, r²SCAN+rVV10 converged them, and any other method is a single point on those. This sort of step hasn't been checked against measurements. In a related check of 14 measured bonds of H, O, Cl and I atoms to metals, r²SCAN+rVV10 overbound by a mean 12% (28% in the four with a halogen), where RPBE erred by 5%. RPBE has no dispersion term, so can put a state that dispersion binds, as it does a large adsorbed molecule, far too high. The methods' agreement is therefore also counted without it."], "members": [{"member": "1", "note": "Its own record lists a doubt. It counts from a form of the surface 0.27 eV below the prepared one.", "r²SCAN+rVV10": 4.1, "rev-vdW-DF2": 3.21, "RPBE": 1.6}, {"member": "4", "note": "Its own record lists a doubt. It counts from a form of the surface 0.26 eV below the prepared one.", "r²SCAN+rVV10": 3.96, "rev-vdW-DF2": 3.06, "RPBE": 1.41}, {"member": "9", "note": "Its own record lists a doubt. In its adsorbed product the adatom has lifted clear of the terrace, so that product isn't like one in which it stays.", "r²SCAN+rVV10": 2.83, "rev-vdW-DF2": 2.39, "RPBE": 0.78}], "agreement": {"margin": 0.03, "all methods but RPBE": {"on_each_member's_sign": {"agree": 3, "disagree": 0}, "on_each_pair's_order": {"agree": 3, "disagree": 0}}, "all methods": {"on_each_member's_sign": {"agree": 3, "disagree": 0}, "on_each_pair's_order": {"agree": 3, "disagree": 0}}, "rev-vdW-DF2 against r²SCAN+rVV10": {"on_each_member's_sign": {"agree": 3, "disagree": 0}, "on_each_pair's_order": {"agree": 3, "disagree": 0}, "mean_difference": -0.743, "mean_absolute_difference_as_percent_of_the_mean_size": 20.5, "mean_absolute_difference_in_changes_between_members_as_percent_of_their_mean_size": 36.2}, "RPBE against r²SCAN+rVV10": {"on_each_member's_sign": {"agree": 3, "disagree": 0}, "on_each_pair's_order": {"agree": 3, "disagree": 0}, "mean_difference": -2.37, "mean_absolute_difference_as_percent_of_the_mean_size": 65.2, "mean_absolute_difference_in_changes_between_members_as_percent_of_their_mean_size": 39.4}}}]}